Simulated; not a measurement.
{"formula": "Ba2Y(CO3)2F3", "space_group": "Pbcn", "property": "refractive index and optical absorption", "method": {"name": "r²SCAN by independent particles, moved to HSE06's gap, without excitons, local fields, phonons or spin–orbit coupling", "program": "dft", "known_error": "In our tests on 54 crystals with direct gaps over 1.2 eV, it missed the refractive index measured below the gap by 3% on average, while Abbe numbers were about a quarter too high, and absorption near the edge was often only half the measured."}, "notes": ["The onsets share the error of HSE06's gap. In our tests on 19 crystals other than halides to which it gave over 6 eV, HSE06 missed the measured gap, mostly an edge of absorption, by 0.65 eV on average, and was usually too narrow.", "Coordinates of k are in the reciprocal axes of the conventional cell.", "The remaining notes are on the crystal's structure and ground state.", "The gap in r²SCAN is typically 20 to 30% too narrow, by our tests."], "values": {"refractive_index_at_long_wavelengths": 1.65, "electronic_permittivity": 2.71, "refractive_index_at_589_nm": 1.66, "refractive_index_at_589_nm_by_polarisation": {"along a": 1.67, "along b": 1.63, "along c": 1.68}, "birefringence_at_long_wavelengths": 0.054, "birefringence_at_589_nm": 0.056, "abbe_number": 70, "onset_of_direct_absorption_at_1_per_μm_eV": 7.74, "onset_above_band_gap_eV": 0.37, "onset_of_direct_absorption_at_10_per_μm_eV": 8.18, "direct_absorption_at_589_nm_per_μm": 0, "efficiency_of_an_ideal_solar_cell_0.5_μm_thick_by_direct_absorption_percent": 0.0}, "structure": {"cell": {"a": 9.467, "b": 6.96, "c": 11.805}, "sites": [["Ba", "8d", 0.1203, 0.2382, 0.0711], ["Y", "4c", 0, 0.7726, 0.25], ["C", "8d", 0.1943, 0.4795, 0.3204], ["O", "8d", 0.0894, 0.4797, 0.8862], ["O", "8d", 0.1876, 0.4562, 0.7176], ["O", "8d", 0.202, 0.1197, 0.8552], ["F", "4c", 0, 0.1003, 0.25], ["F", "8d", 0.0941, 0.1504, 0.578]], "relaxed_in": "r²SCAN", "starting_structure": "a measured one from the Crystallography Open Database"}, "ground_state": {"method": "r²SCAN", "program": "dft", "energy_above_hull_meV_per_atom": 0, "magnetic_order": "none"}, "notes_on_the_results": {"notes": ["Every transition is moved up by 1.29 eV, which makes the least direct gap 7.38 eV, as in HSE06. That is also its band gap, to within 0.02 eV.", "The transition across r²SCAN's least direct gap, at a point near k = (0, 0.38, 0), is forbidden or nearly so: its Kane energy 2|p|²/m is under 0.01 eV. The first transition at that point whose mean Kane energy is 1 eV or more lies 0.87 eV higher.", "Direct absorption that is under 1 per μm, but can still matter in a thick piece, begins at the least direct gap of 7.38 eV.", "Some polarisation reaches 1 per μm at 7.63 eV, and at 7.77 eV all of them do, a spread of 0.13 eV. By axis, it is first reached at 7.77 eV along a, 7.72 eV along b and 7.63 eV along c. In between, the strongest absorption falls back to 1.2 per μm, at 7.74 eV.", "Up to 14 eV, the mean ε₂, smoothed, has peaks of 3.5 at 9.0 eV and 3.0 at 11.5 eV."]}, "run_times": {"this_property": ["HSE06 single point with band energies (56 atoms, 8 k-points, bands at 9 k-points): 1.8 min on 32 vCPUs (AMD EPYC).", "r²SCAN single point with independent-particle optics, 2 runs (56 atoms, 24 k-points): 35 s (1 k-point for the optics, 174 empty bands) and 21 min (238 empty bands) on 16 vCPUs (AMD EPYC).", "Together these used 6.8 vCPU-hours."]}}